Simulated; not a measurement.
{"formula": "CsOsWO6", "space_group": "Imma", "property": "Bader charges", "method": {"name": "r²SCAN, with Bader's analysis of the density", "program": "our DFT code", "known_error": "In our tests on over 100 crystals, our DFT code's and VASP's mean charges of an element differed by 0.01 e in the median, and by about 0.3 e at most, in perchlorates, where our DFT code's match a calculation with all the electrons."}, "notes": ["Sites are numbered by element in the order of the structure's list, and are given only where an element's atoms differ by 0.05 e or more.", "A Bader charge is not an oxidation state: in a salt it's usually smaller, and in an alloy it also counts how the atoms share the space.", "Our own script averages the atoms' charges, and gives any maximum of the density on a bond between two like atoms of a non-metal or metalloid to those atoms.", "The values leave out spin–orbit coupling.", "The remaining notes are on the crystal's structure and ground state.", "With spin–orbit coupling a gap in r²SCAN is usually too narrow, so it needn't be nearer the real one than the gap without.", "The magnetic orders were compared without spin–orbit coupling, which is strong on Os, and can change which is lowest.", "r²SCAN can choose the wrong magnetic order, or give one to a crystal that really has none."], "caution": "The crystal's structure or ground state is in some doubt; see the notes after the results.", "values": {"mean_charges_e": {"Cs": 0.92, "Os": 2.46, "W": 3.17, "O": -1.09}, "charges_of_unlike_sites_e": {"O1": -1.01, "O2": -1.16, "O3": -1.1}, "mean_basin_volumes_Å3": {"Cs": 35.4, "Os": 10.6, "W": 8.6, "O": 13.5}}, "structure": {"cell": {"a": 7.207, "b": 7.292, "c": 10.299}, "sites": [["Cs", "4e", 0, 0.25, 0.6208], ["Os", "4c", 0.25, 0.25, 0.25], ["W", "4a", 0, 0, 0], ["O", "4e", 0, 0.25, 0.3093], ["O", "4e", 0, 0.25, 0.938], ["O", "16j", 0.1875, 0.0639, 0.1211]], "relaxed_in": "r²SCAN", "starting_structure": "a calculated one from the Alexandria database"}, "ground_state": {"method": "r²SCAN", "program": "our DFT code", "energy_above_hull_meV_per_atom": 0, "magnetic_order": "antiferromagnetic"}, "notes_on_the_results": {"notes": ["The remaining notes are on the crystal's structure and ground state.", "Without a U, the gap in r²SCAN of a compound with moments on an open d shell can be several times too narrow."]}, "run_times": {"this_property": ["Our DFT code, r²SCAN single point with Bader charges (18 atoms, 5×5×5 k-mesh, spin-polarised): 33 s on 16 vCPUs (Intel Xeon)."]}}